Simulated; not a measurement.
{"formula": "Rb2NpI5Cl", "space_group": "I4mm", "property": "refractive index and optical absorption", "method": {"name": "r²SCAN+rVV10 by independent particles, moved to HSE06's gap, without excitons, local fields, phonons or spin–orbit coupling", "program": "dft", "known_error": "We have no test on magnets, and in our tests on 54 other crystals with direct gaps over 1.2 eV, it missed the refractive index measured below the gap by 3% on average."}, "notes": ["In a magnet one shift for all transitions is crude, and those within an ion's own shell, which colour many such crystals, are missing. With Np, spin–orbit coupling could lower the edge by anything from almost nothing to about 1.2 eV, and no value from this spectrum is corrected for that. If p, d or f levels of Np and I form a band edge, spin–orbit coupling mixes them, which can brighten a weak or forbidden transition, though not one that parity forbids. r²SCAN+rVV10 misplaces the f levels of Np, so the transitions from or to them are unreliable.", "Spin–orbit coupling, which is left out, splits a partly filled f shell, and may change the gap and this spectrum markedly.", "The onsets share the error of HSE06's gap. We have no test on such magnets, and in our tests on four magnetic dioxides of actinides HSE06 missed the measured gap by 0.3 eV on average.", "The remaining notes are on the crystal's structure and ground state.", "A partly filled 5f shell has several states in r²SCAN, and a calculation can end in one that is up to 0.1 eV per atom above the lowest, with another gap and another ranking of the magnetic orders.", "The ground state's moments on neptunium are the spins alone, without the orbital moments that spin–orbit coupling brings. The real moments on neptunium, and their order, may be quite different, or they may vanish.", "r²SCAN puts the filled 5f levels of neptunium too high and the empty ones too low, so the real gap may be much wider than r²SCAN's, as it was by 1.5 to 2 eV in our tests of three dioxides.", "r²SCAN+rVV10 can choose the wrong magnetic order, or give one to a crystal that really has none."], "structure": {"cell": {"a": 8.351, "c": 10.965}, "sites": [["Rb", "4b", 0, 0.5, 0], ["Np", "2a", 0, 0, 0.243], ["I", "2a", 0, 0, 0.5121], ["I", "8c", 0.2536, 0.2536, 0.2526], ["Cl", "2a", 0, 0, 0.0094]], "relaxed_in": "r²SCAN+rVV10", "starting_structure": "a calculated one from the Alexandria database"}, "values": {"refractive_index_at_long_wavelengths": 1.99, "electronic_permittivity": 3.95, "refractive_index_at_589_nm": 2.16, "refractive_index_at_589_nm_by_polarisation": {"across c": 2.15, "along c": 2.17}, "birefringence_at_long_wavelengths": 0.016, "birefringence_at_589_nm": 0.025, "abbe_number": null, "onset_of_direct_absorption_at_1_per_μm_eV": 2.25, "onset_above_band_gap_eV": 0.09, "onset_of_direct_absorption_at_10_per_μm_eV": 3.19, "direct_absorption_at_589_nm_per_μm": 0, "efficiency_of_an_ideal_solar_cell_0.5_μm_thick_by_direct_absorption_percent": 16.6}, "ground_state": {"method": "r²SCAN+rVV10", "program": "dft", "energy_above_hull_meV_per_atom": 27, "magnetic_order": "antiferromagnetic"}, "notes_on_the_results": {"notes": ["Every transition is moved up by 0.79 eV, which makes the least direct gap 2.22 eV, as in HSE06. The band gap in HSE06 is 2.16 eV, and without phonons nothing is absorbed between the two.", "The transition across r²SCAN+rVV10's least direct gap is weak: its Kane energy 2|p|²/m is 0.02 eV, as a mean over polarisations (0.00 across c and 0.06 along c). Several states lie at each end, and the Kane energy is summed over those at one end. The first transition at that point whose mean Kane energy is 1 eV or more lies 2.18 eV higher.", "The polarisations' onsets lie close together: their spread, from where one reaches 1 per μm to where all do, is 0.07 eV.", "Up to 9 eV, the mean ε₂, smoothed by 0.1 eV, has peaks of 3.7 at 4.9 eV, 3.1 at 5.7 eV, 2.2 at 6.6 eV and 6.3 at 8.2 eV.", "The mean index rises by 0.0474 from 656 to 486 nm, for an Abbe number of 24.5, which doesn't count, since the crystal absorbs at or near those wavelengths.", "Sunlight (AM1.5G) offers 11.3 mA/cm² above the band gap of 2.16 eV, of which a film 500 nm thick on a mirror, with no reflection at its front, absorbs 9.7 by direct transitions. With only the radiative loss of a perfect absorber with that gap, a film's efficiency would be 16.6%.", "The remaining notes are on the crystal's structure and ground state.", "The spins lie 8.0 Å or more apart and hardly couple, so they would be paramagnetic at all but the lowest temperatures."]}, "run_times": {"this_property": ["HSE06 single point with band energies, 2 runs (18 atoms, 18 k-points, bands at 6 k-points, spin-polarised): 11 to 12 min each on 32 vCPUs (Intel Xeon).", "PBEsol+U single point, 2 runs (18 atoms, 4 k-points, spin-polarised): 36 to 39 s each on 4 vCPUs (Intel Xeon).", "PBEsol+U search for the lowest filling of the orbitals (18 atoms, 4 k-points, spin-polarised, light settings): 10 min on 16 vCPUs (Intel Xeon).", "r²SCAN+rVV10 single point with independent-particle optics, 2 runs (18 atoms, 108 k-points, spin-polarised): 3.2 min (1 k-point for the optics, 57 empty bands) and 37 min (150 empty bands, k·p interpolation between the k-points) on 16 vCPUs (Intel Xeon).", "Together these used 26 vCPU-hours."]}}